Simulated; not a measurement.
{"formula": "SrAs", "space_group": "Pbca", "property": "effective masses", "method": {"name": "r²SCAN+rVV10 without spin–orbit coupling or phonons, as the bare bands' conductivity masses, averaged over each edge's carriers at 300 K", "program": "The DFT code and BoltzTraP2 26.3.1", "known_error": "In our tests against HSE06 with spin–orbit coupling, r²SCAN's mean masses were 8% off for the electrons of 12 semiconductors and 13% off for the holes of nine, which were mostly too light."}, "notes": ["A carrier's mass is the harmonic mean over directions.", "The distance to the next band is the least at one k-point, among the states within 0.1 eV of the edge.", "Coordinates of k are in the reciprocal axes of the conventional cell."], "caution": "The crystal's structure or ground state is in some doubt; see the notes after the results.", "structure": {"cell": {"a": 5.923, "b": 8.264, "c": 9.838}, "sites": [["Sr", "8c", 0.1257, 0.1892, 0.1185], ["As", "8c", 0.1295, 0.0263, 0.402]], "relaxed_in": "r²SCAN+rVV10", "starting_structure": "a calculated one from the Alexandria database"}, "values": {"electron_mass_mₑ": 0.42, "electron_masses_by_direction_mₑ": {"along c": 0.34, "along a": 0.35, "along b": 0.73}, "electron_density_of_states_mass_mₑ": 0.67, "effective_density_of_conduction_states_at_300_K_per_cm3": 1.4e+19, "conduction_bottom_at": "near k = (0, 0, 0.42)", "distance_to_the_next_conduction_band_eV": 0.0, "hole_mass_mₑ": 0.91, "hole_masses_by_direction_mₑ": {"along b": 0.4, "along a": 2.1, "along c": 3.5}, "hole_density_of_states_mass_mₑ": 1.3, "effective_density_of_valence_states_at_300_K_per_cm3": 3.6e+19, "valence_top_at": "Γ", "distance_to_the_next_valence_band_eV": 0.0}, "ground_state": {"method": "r²SCAN+rVV10", "program": "dft", "energy_above_hull_meV_per_atom": 81, "magnetic_order": "none"}, "notes_on_the_results": {"notes": ["The remaining notes are on the crystal's structure and ground state.", "The crystal lies 81 meV per atom above another structure of this formula, one from the Materials Project in space group P-62m.", "At its size, the gap in r²SCAN+rVV10 is typically 20 to 40% too narrow, by our tests, and can be under half the real one."]}, "run_times": {"this_property": ["r²SCAN+rVV10 single point with band energies, 6 runs (16 atoms, 54 k-points): from 17 s (bands at 30 k-points) to 54 s (bands at 320 k-points) on 16 vCPUs (Intel Xeon), summing to 3.7 min.", "r²SCAN+rVV10 single point with band energies (16 atoms, 54 k-points, bands at 1 k-point): 20 s on 4 vCPUs (Intel Xeon).", "BoltzTraP2, band interpolation and Boltzmann transport (16 atoms, 8 bands, 643 irreducible k-points): 11 s on 4 vCPUs (Intel Xeon).", "Together these used 61 vCPU-minutes."]}}